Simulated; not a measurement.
{"formula": "NaMgAs", "space_group": "P4/nmm", "property": "refractive index and optical absorption", "method": {"name": "r²SCAN by independent particles, moved to HSE06's gap, without excitons, local fields, phonons or spin–orbit coupling", "program": "dft", "known_error": "In our tests on 54 crystals with direct gaps over 1.2 eV, it missed the refractive index measured below the gap by 3% on average, while Abbe numbers were about a quarter too high, and absorption near the edge was often only half the measured."}, "notes": ["The onsets share the error of HSE06's gap. In our tests on 150 semiconductors to which it gave 1 to 4 eV, HSE06 missed the measured gap by 0.3 eV on average, and was up to about 1 eV too narrow in ionic ones.", "The remaining notes are on the crystal's structure and ground state.", "The gap in r²SCAN is typically 20 to 30% too narrow, by our tests."], "caution": "Some of these results are doubtful; see the notes after them.", "values": {"refractive_index_at_long_wavelengths": 2.67, "electronic_permittivity": 7.15, "refractive_index_at_589_nm": 3.06, "refractive_index_at_589_nm_by_polarisation": {"across c": 3.08, "along c": 3.02}, "birefringence_at_long_wavelengths": 0.067, "birefringence_at_589_nm": 0.066, "abbe_number": null, "onset_of_direct_absorption_at_1_per_μm_eV": 1.82, "onset_above_band_gap_eV": 0.05, "onset_of_direct_absorption_at_10_per_μm_eV": 2.97, "direct_absorption_at_589_nm_per_μm": 2.8, "efficiency_of_an_ideal_solar_cell_0.5_μm_thick_by_direct_absorption_percent": 25.1}, "structure": {"origin_choice": 2, "cell": {"a": 4.393, "c": 7.111}, "sites": [["Na", "2c", 0.25, 0.25, 0.3674], ["Mg", "2a", 0.75, 0.25, 0], ["As", "2c", 0.25, 0.25, 0.7843]], "relaxed_in": "r²SCAN", "starting_structure": "a measured one from the Crystallography Open Database"}, "ground_state": {"method": "r²SCAN", "program": "dft", "energy_above_hull_meV_per_atom": 0, "magnetic_order": "none"}, "notes_on_the_results": {"notes": ["Every transition is moved up by 0.08 eV, which makes the least direct gap 1.78 eV, as in HSE06. That is also its band gap.", "The transition across r²SCAN's least direct gap, at Γ, is allowed: its Kane energy 2|p|²/m is 7.31 eV, as a mean over polarisations (11 across c and 0.00 along c). That is summed over the 2 transitions within about 0.03 eV of the lowest.", "Some polarisation reaches 1 per μm at 1.80 eV, and at 2.23 eV all of them do, a spread of 0.43 eV. By axis, it is first reached at 1.80 eV across c and 2.23 eV along c.", "Up to 9 eV, the mean ε₂, smoothed, has peaks of 18 at 4.1 eV and 11 at 5.1 eV.", "Light of 589 nm lies above the direct gap, so the index there is the real part of a complex one, which we haven't tested and which can change fast with the wavelength. The mean index rises by 0.1920 from 656 to 486 nm, for an Abbe number of 10.7, which doesn't count, since the crystal absorbs at or near those wavelengths.", "Sunlight (AM1.5G) offers 20.3 mA/cm² above the band gap of 1.78 eV, of which a film 500 nm thick on a mirror, with no reflection at its front, absorbs 18.5. With only the radiative loss of a perfect absorber with that gap, a film's efficiency would be 25.1%.", "Spin–orbit coupling, which is left out, narrows the band gap by 0.09 eV, and may move the onsets by as much."]}, "run_times": {"this_property": ["HSE06 single point with band energies (6 atoms, 64 k-points, bands at 1 k-point): 13 s on 16 vCPUs (AMD EPYC).", "r²SCAN single point with independent-particle optics, 2 runs (6 atoms, 128 k-points): 5 s (1 k-point for the optics, 11 empty bands) and 73 s (27 empty bands) on 4 vCPUs (AMD EPYC).", "Together these used 8.7 vCPU-minutes."]}}